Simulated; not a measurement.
{"formula": "EuBO3", "space_group": "P-1", "property": "a calculation that gave no result", "of": {"calculation": "magnetocrystalline anisotropy", "settings": {"functional": "r2SCAN", "self-consistent": true}}, "method": {"name": "magnetocrystalline anisotropy, for the crystal as relaxed in r²SCAN", "program": "dft"}, "notes": ["The remaining notes are on the crystal's structure and ground state.", "A real form can lie above another if it is made at high pressure or temperature. DFT can also misrank two forms, as r²SCAN puts rutile above anatase, and hcp Co above bcc.", "r²SCAN puts Eu's filled 4f levels too high, which narrows the gap of a compound of divalent Eu or closes it, and its volume can be 5% too small. It also binds trivalent Eu too weakly, by about 0.6 eV for each Eu atom beyond its usual error, in our test against measurement.", "Beside the open 4f shell of trivalent Ce, Eu or Yb, the gap in r²SCAN usually opens at the 4f levels, and was 4 to 8 times too narrow in our tests on five oxides.", "r²SCAN can choose the wrong magnetic order, or give one to a crystal that really has none."], "caution": "The crystal's structure or ground state is in some doubt; see the notes after the results.", "structure": {"cell": {"a": 6.257, "b": 6.471, "c": 6.483, "alpha": 92.96, "beta": 106.98, "gamma": 107.3}, "sites": [["Eu", "2i", 0.0462, 0.3363, 0.2664], ["Eu", "2i", 0.4427, 0.2223, 0.8142], ["B", "2i", 0.0198, 0.7797, 0.2405], ["B", "2i", 0.4882, 0.266, 0.2769], ["O", "2i", 0.0365, 0.0338, 0.7752], ["O", "2i", 0.0892, 0.369, 0.6441], ["O", "2i", 0.1493, 0.7124, 0.1286], ["O", "2i", 0.3774, 0.3829, 0.1311], ["O", "2i", 0.3786, 0.8378, 0.7975], ["O", "2i", 0.4465, 0.2537, 0.469]], "relaxed_in": "r²SCAN", "starting_structure": "a measured one from the Crystallography Open Database"}, "ground_state": {"method": "r²SCAN", "program": "dft", "energy_above_hull_meV_per_atom": 35, "magnetic_order": "ferromagnetic"}, "notes_on_the_results": {"notes": ["The anisotropy is not settled, since the spins' response to spin–orbit coupling comes out unstable. An unstable response may be the method's fault, or the calculated collinear order may be no minimum.", "The remaining notes are on the crystal's structure and ground state.", "The crystal lies 35 meV per atom above another structure of this formula, one built by analogy with a form of GdBO₃, in space group C2/c.", "Its Eu has a moment of about 6 μB, which marks it as trivalent, or nearly so. The real trivalent ion has no moment in its ground state, since its orbital moment, which is left out here, cancels its spin. r²SCAN also puts its one empty majority-spin 4f level at or just above the Fermi level, which closes any real gap or makes it far too narrow."]}, "run_times": {"this_calculation": ["r²SCAN single point with force-theorem magnetic anisotropy, stopped by an error, 3 runs (20 atoms, 80 k-points, spin-polarised): 68 s to 3.8 min each on 16 vCPUs (AMD EPYC), summing to 6.4 min."]}}